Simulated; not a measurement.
{"formula": "Zr2Ga", "space_group": "I4/mcm", "property": "phonon spectrum", "method": {"name": "harmonic phonons by finite displacements in r²SCAN", "program": "The DFT code for the forces and phonopy 4.13 for the interpolation, with our own scripts for the force constants and sums", "known_error": "In our tests on crystals that r²SCAN makes metals without moments, the entropy at 298 K was typically 2% from the measured one and at worst 13% too low (13 crystals), the highest optical frequency at Γ, without any longitudinal shift, typically 4% and at worst 14% (14), and the zone's boundary wasn't tested."}, "notes": ["The force constants are from frozen waves at 4 distinct wavevectors, on a superlattice that is at least 10 Å across.", "The electrons are smeared by 0.15 eV, which weakens any anomaly that comes from the Fermi surface.", "The sums over the modes are given whether or not the crystal survives to each temperature, and leave out anharmonicity, thermal expansion and the electrons' part.", "The k-points can move a metal's low modes far: in our tests a denser mesh raised one by half in one metal, and made a large imaginary one real in another.", "An instability that the Fermi surface causes between the calculated wavevectors could be missed, as could a weak one to a uniform strain.", "The Debye temperature is that of a Debye spectrum with the same mean frequency, and can lie far from the usual one, which rests on the sound waves.", "The dispersion's lines are in the reciprocal axes of the conventional cell, and run from Γ up to the wave that doubles the primitive cell. A point with * is interpolated, which is least sure for the lowest branches, and can make a real mode imaginary.", "Wavevectors q are in the reciprocal axes of the conventional cell. After ≡ comes the shortest equivalent one."], "caution": "The crystal's structure or ground state is in some doubt; see the notes after the results.", "structure": {"cell": {"a": 6.7, "c": 5.441}, "sites": [["Zr", "8h", 0.154, 0.654, 0], ["Ga", "4a", 0, 0, 0.25]], "relaxed_in": "r²SCAN", "starting_structure": "a measured one from the Crystallography Open Database"}, "values": {"has_imaginary_modes": false, "highest_frequency_cm-1": 230, "optical_frequencies_at_gamma_cm-1": [90, 100, 100, 112, 112, 124, 149, 160, 168, 179, 190, 190, 223, 223, 229], "frequencies_at_zone_boundary_cm-1": {"q = (1/2, 1/2, 0)": [72, 87, 93, 102, 118, 121, 130, 131, 139, 141, 164, 164, 173, 174, 189, 193, 216, 230], "q = (1/2, 0, 1/2)": [88, 88, 102, 102, 128, 128, 140, 140, 155, 155, 164, 164, 186, 186, 205, 205, 216, 216], "q = (0, 0, 1) ≡ (1, 0, 0)": [99, 99, 101, 116, 125, 137, 137, 148, 170, 170, 170, 174, 174, 179, 189, 195, 201, 201]}, "dispersion_cm-1": {"(ζ, 0, 0)": {"ζ = 0": [0, 0, 0, 90, 100, 100, 112, 112, 124, 149, 160, 168, 179, 190, 190, 223, 223, 229], "ζ = 1/4*": [29, 45, 61, 100, 102, 104, 114, 115, 125, 148, 160, 167, 177, 188, 189, 220, 222, 228], "ζ = 1/2*": [58, 86, 106, 111, 111, 113, 124, 129, 132, 150, 160, 163, 176, 184, 184, 211, 217, 222], "ζ = 3/4*": [82, 106, 109, 112, 118, 123, 135, 156, 157, 160, 161, 170, 178, 178, 179, 200, 210, 212], "ζ = 1": [99, 99, 101, 116, 125, 137, 137, 148, 170, 170, 170, 174, 174, 179, 189, 195, 201, 201]}, "(ζ, ζ, 0)": {"ζ = 0": [0, 0, 0, 90, 100, 100, 112, 112, 124, 149, 160, 168, 179, 190, 190, 223, 223, 229], "ζ = 1/8*": [25, 32, 40, 95, 100, 102, 110, 116, 124, 148, 160, 167, 178, 188, 191, 220, 223, 229], "ζ = 1/4*": [47, 61, 78, 99, 101, 109, 114, 124, 126, 149, 161, 166, 174, 183, 192, 212, 221, 229], "ζ = 3/8*": [64, 83, 92, 102, 111, 118, 121, 126, 134, 151, 163, 165, 169, 177, 193, 199, 218, 230], "ζ = 1/2": [72, 87, 93, 102, 118, 121, 130, 131, 139, 141, 164, 164, 173, 174, 189, 193, 216, 230]}, "(0, 0, ζ)": {"ζ = 0": [0, 0, 0, 90, 100, 100, 112, 112, 124, 149, 160, 168, 179, 190, 190, 223, 223, 229], "ζ = 1/4*": [54, 54, 74, 101, 109, 109, 115, 115, 132, 159, 162, 167, 179, 195, 195, 220, 220, 227], "ζ = 1/2*": [99, 99, 110, 110, 116, 122, 134, 134, 141, 150, 167, 174, 187, 197, 197, 214, 214, 217], "ζ = 3/4*": [100, 100, 113, 128, 135, 138, 138, 140, 147, 147, 170, 178, 188, 188, 193, 200, 207, 207], "ζ = 1": [99, 99, 101, 116, 125, 137, 137, 148, 170, 170, 170, 174, 174, 179, 189, 195, 201, 201]}}, "density_of_states": {"bin_width_cm-1": 20, "percent_of_modes": [0, 0, 1, 3, 9, 15, 16, 15, 11, 14, 12, 4]}, "mean_frequency_cm-1": 150, "mean_frequency_by_element_cm-1": {"Zr": 142, "Ga": 167}, "debye_temperature_of_the_mean_frequency_K": 288, "widest_gap_cm-1": 0, "zero_point_energy_meV_per_atom": 27.9, "vibrational_free_energy_meV_per_atom": {"50 K": 28, "100 K": 24, "200 K": 4, "298 K": -27, "600 K": -165, "1000 K": -409}, "vibrational_entropy_J_per_K_mol_atoms": {"50 K": 3.0, "100 K": 11.5, "200 K": 25.5, "298 K": 34.8, "600 K": 51.8, "1000 K": 64.5}, "isochoric_heat_capacity_J_per_K_mol_atoms": {"50 K": 7.4, "100 K": 17.1, "200 K": 22.5, "298 K": 23.8, "600 K": 24.7, "1000 K": 24.8}, "isochoric_specific_heat_at_298_K_J_per_g_K": 0.283, "mean_on_site_force_constant_N_per_m": {"Zr": 117, "Ga": 123}, "rms_displacement_along_one_axis_at_298_K_Å": {"Zr": 0.076, "Ga": 0.077}, "rms_displacement_along_one_axis_at_0_K_Å": {"Zr": 0.038, "Ga": 0.04}, "rms_displacement_by_axis_at_298_K_Å": {"Zr": {"c": 0.077, "perpendicular to c": 0.075}, "Ga": {"c": 0.075, "perpendicular to c": 0.078}}}, "ground_state": {"method": "r²SCAN", "program": "dft", "energy_above_hull_meV_per_atom": 0, "magnetic_order": "none"}, "notes_on_the_results": {"notes": ["The zone's boundary is listed only where a wave doubles the cell. The softest mode there has 54% of its kinetic energy on Zr and 46% on Ga, and moves the atoms mostly perpendicular to c.", "The spectrum has no gap wider than 6 cm⁻¹.", "The remaining notes are on the crystal's structure and ground state.", "Learned potentials relaxed some other structures of this formula and put them higher, and DFT didn't calculate them, so one may still be lower."]}, "run_times": {"this_property": ["r²SCAN single point (6 atoms, 768 k-points): 12 s on 4 vCPUs (AMD EPYC).", "r²SCAN single point, 14 runs: from 17 s (6 atoms, 768 k-points) to 41 s (12 atoms, 384 k-points) on 16 vCPUs (AMD EPYC), summing to 6.5 min.", "phonopy, phonon spectrum and thermal properties from given force constants (6 atoms): 2 s on 4 vCPUs (AMD EPYC).", "phonopy, phonon density of states from given force constants (6 atoms): 1 s on 4 vCPUs (AMD EPYC).", "phonopy, phonon dispersion from given force constants (6 atoms): 2 s on 4 vCPUs (AMD EPYC).", "Together these used 1.7 vCPU-hours."]}}